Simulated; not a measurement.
{"formula": "NbCr2Ni9", "space_group": "P4/mmm", "property": "optical response and colour of a metal", "method": {"name": "r²SCAN", "program": "dft", "known_error": "In our tests on 21 metals, its reflectance near 633 nm missed the measured one by 4 percentage points in the median, but by 19 to 28 in copper, TiN and AuAl₂, and in an earlier test by 38 in VN."}, "notes": ["The spectrum is that of independent particles, without local fields or spin–orbit coupling. The free electrons' damping isn't calculated, but taken as 0.1 eV. The transitions between bands are smeared by 0.1 eV, and their lifetimes, which would smooth peaks and dips, are left out.", "A reflectance is a flat surface's at normal incidence, and the colour is that of its mirror reflection in daylight. They and ε are means over polarisations. The film is free-standing and has that mean ε, and the sunlight is AM1.5G. The sphere is far smaller than the wavelength, and a value for a range is a mean over photon energy.", "These are the figures of the magnetic order that is given, and can change much with that order. The plasma energy and colour can be far off if the moments are false.", "The lowest plasmon is taken as the first energy at which ε₁ rises through zero with an ε₂ under 2, or under 5 if that zero is sharp. The strongest peak of energy loss can lie far higher. Over 8 eV ε₁ often grazes zero, so the plasmon can be many eV wide, and another zero could have counted. Its energy hasn't been tested against measurement.", "The remaining notes are on the crystal's structure and ground state.", "r²SCAN puts the magnetic metals Cr, Fe and Co too low in energy beside many of their compounds, so one that has been made can seem unstable, most of all where that element is among its competing phases.", "r²SCAN can give a metal moments that are too large, or that the real one lacks, and can choose the wrong order."], "structure": {"cell": {"a": 3.582, "c": 10.667}, "sites": [["Nb", "1a", 0, 0, 0], ["Cr", "2g", 0, 0, 0.3401], ["Ni", "1c", 0.5, 0.5, 0], ["Ni", "2e", 0, 0.5, 0.5], ["Ni", "2h", 0.5, 0.5, 0.3347], ["Ni", "4i", 0, 0.5, 0.1698]], "relaxed_in": "r²SCAN", "starting_structure": "a calculated one from the Alexandria database"}, "values": {"unscreened_plasma_energy_of_free_electrons_eV": 3.03, "least_unscreened_plasma_energy_over_polarisations_eV": 1.98, "polarisation_of_plasmon_and_onset": "across c", "lowest_plasmon_eV": 12.96, "interband_onset_eV": null, "reflectance_percent": {"450 nm": 65, "550 nm": 65, "633 nm": 64, "650 nm": 63}, "permittivity_at_633_nm": {"ε1": 1.5, "ε2": 41}, "interband_ε2": {"0.5 eV": 90, "0.75 eV": 62, "1 eV": 46, "1.25 eV": 38, "1.5 eV": 41, "2 eV": 40, "3 eV": 21, "5 eV": 7.5}, "colour_CIELAB": {"L*": 84, "a*": 0, "b*": 0, "C*": 0}, "sunlight_absorbed_by_an_opaque_piece_percent": 36, "daylight_through_a_10_nm_film_percent": 11, "width_of_hyperbolic_range_eV": 0.0, "absorption_of_a_small_sphere_in_water_um2_per_um3": {"400 to 700 nm": 8.9, "700 to 1350 nm": 3.3}, "mean_interband_ε2_from_800_to_2500_nm": 52}, "ground_state": {"method": "r²SCAN", "program": "dft", "energy_above_hull_meV_per_atom": 25, "magnetic_order": "ferromagnetic"}, "notes_on_the_results": {"notes": ["The free electrons' plasma energy is 3.03 eV (3.4 across c and 2.0 along c). The plasmon is given for light polarised across c, where the crystal conducts best. That polarisation's ε₁ first rises through zero at 0.82 eV, but with an ε₂ of 49 that is too damped to count as a plasmon. The lowest zero that is sharp, or has little loss, is the plasmon at 12.96 eV.", "For light polarised across c, the ε₂ of the transitions between bands is already over 1 at 0.3 eV, the lowest energy that is looked at, so no onset is given. A clear window, in which it stays under 1 just above the plasmon, is looked for only where the plasmon lies under 5 eV.", "The absorption of a small sphere of it in water has no strong, clear peak between 0.5 and 5 eV, but rises to 71 μm² per μm³ by 5 eV. The sphere's plasmon needs ε₁ near −3.5 and a small ε₂.", "From 0.3 eV, the lowest energy that is looked at, to 0.70 eV, ε₁ is negative for one polarisation and positive for another, and that is the widest of several such stretches. But to count as hyperbolic it has to be larger in size than ε₂ in both, and no such range is 0.05 eV wide. Within that stretch it comes nearest at 0.30 eV, where ε is −77 + 147i across c and 70 + 112i along c."]}, "run_times": {"this_property": ["r²SCAN single point with independent-particle optics (12 atoms, 784 k-points, 196-point k-mesh for the optics, 211 bands, k·p interpolation between the k-points, spin-polarised): 80 s on 16 vCPUs (AMD EPYC)."]}}